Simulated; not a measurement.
{"material": "Cr(110) on Nb-ended NbB₂(0001) (aluminium diboride structure)", "family": "metal films on ceramics with which they would react", "design": {"metal": "Cr(110)", "substrate": "NbB2(0001):Nb"}, "interface": "Cr(110) on Nb-ended NbB₂(0001) (aluminium diboride structure)", "metal_structure": "bcc", "model": "A clean film on a clean face, at 0 K. It is strained to a common cell with at least six of its atoms to a layer, and never to a smaller one or a multiple of that, even where the two lattices match, so it usually meets the face at many different sites. The work of adhesion is the work to part them, or twice the metal's surface energy if that is less. The contact angle follows from it by the Young–Dupré equation.", "method": "r²SCAN+rVV10 with PAW at 450 eV, in our DFT code. The learned potential PET-MAD searched for the face's reconstruction and the film's placing, and DFT relaxed the lowest that it found, with the ceramic's lower half held and the film's outer layers rigid. There is no dipole correction. The metal's surface energy is for the film's own strain, by r²SCAN+rVV10 in our DFT code, with its own PAW datasets and a smooth cutoff centred on 480 eV. The crystal was strained in the plane as the film is, and its planes' spacing was relaxed. A slab of eight such planes, with one cell in the plane and so no room to reconstruct, was relaxed, and counted from that crystal. With no strain that method gives 3.13 J/m², against 3.13 at 450 eV in our DFT code. Each material's crystal, the ceramic's surface energy and an insulator's band edges were calculated once beforehand, and aren't among this design's timed runs. The crystals and edges are from our DFT code, and a surface energy whose method isn't given above is from our DFT code.", "check_against_measurements": {"summary": "This method failed its check. On 45 pairs that would react, changes in the work of adhesion were 1.3 J/m² from those of liquid drops, mostly read at second hand, where 0.45 was allowed and predicting none gives 0.94. Under half of the large changes had the right sign. The drops' works were divided by 0.78, for temperature. A real drop lies on the products of its reaction, while this film lies on the unreacted crystal. The angle was not scored, and the height and any barrier are unchecked.", "properties": {}}, "warnings": ["This method makes chromium far too magnetic, with 2.4 to 2.8 μB inside test films and a lattice constant of 2.945 Å in our DFT code, and 2.7 μB and 2.950 Å for the crystal in VASP, against a measured 0.62 μB and 2.884 Å (as quoted by Harris-Lee et al. 2021, arXiv:2103.02532). Held nonmagnetic, in cells of other strains, its surface energy was a quarter higher, and its work to part about 0.1 J/m² higher on three oxides and 1.0 higher on one nitride. So its values needn't be real chromium's.", "The pair was screened for reactions by a potential with no spin, which can miss this metal's."], "caution": "Some of these results are doubtful; see the notes after them.", "work_of_adhesion_J_per_m2": 4.59, "work_to_part_J_per_m2": 4.59, "work_to_part_before_sides_relax_J_per_m2": 4.76, "work_to_part_by_PET_MAD_J_per_m2": 5.27, "given_back_as_sides_relax_J_per_m2": {"film": 0.06, "ceramic": 0.11}, "contact_angle_degrees": 53, "metal_surface_energy_J_per_m2": 2.86, "ceramic_surface_energy_mean_of_both_faces_J_per_m2": 3.32, "first_layer_above_highest_ceramic_atom_angstrom": 2.37, "first_layer_to_nearest_ceramic_atom": {"Cr–B": {"least_angstrom": 3.95, "mean_angstrom": 4.04, "film_atoms": 14, "film_atoms_near_the_least": 14, "near_means_within_angstrom": 0.35}, "Cr–Nb": {"least_angstrom": 2.55, "mean_angstrom": 2.71, "film_atoms": 14, "film_atoms_near_the_least": 12, "near_means_within_angstrom": 0.35}}, "in_the_top_angstrom_of_a_cell_of_the_bare_face": "1 Nb", "area_angstrom2": 91.5, "film_principal_strains": [0.0662, -0.0002], "angle_as_laid_between_film_shortest_in_plane_bond_and_face_shortest_repeat_degrees": 17.5, "k_mesh": [5, 2, 1], "structure_relaxed_by_PET_MAD": {"cell_angstrom": [[-0.0, 5.369, 0.0], [-17.048, -2.684, 0.0], [0.0, 0.0, 27.37]], "elements": ["B", "B", "B", "B", "B", "B", "B", "B", "B", "B", "B", "B", "B", "B", "B", "B", "B", "B", "B", "B", "B", "B", "Nb", "Nb", "Nb", "Nb", "Nb", "Nb", "Nb", "Nb", "Nb", "Nb", "Nb", "B", "B", "B", "B", "B", "B", "B", "B", "B", "B", "B", "B", "B", "B", "B", "B", "B", "B", "B", "B", "B", "B", "Nb", "Nb", "Nb", "Nb", "Nb", "Nb", "Nb", "Nb", "Nb", "Nb", "Nb", "B", "B", "B", "B", "B", "B", "B", "B", "B", "B", "B", "B", "B", "B", "B", "B", "B", "B", "B", "B", "B", "B", "Nb", "Nb", "Nb", "Nb", "Nb", "Nb", "Nb", "Nb", "Nb", "Nb", "Nb", "Cr", "Cr", "Cr", "Cr", "Cr", "Cr", "Cr", "Cr", "Cr", "Cr", "Cr", "Cr", "Cr", "Cr", "Cr", "Cr", "Cr", "Cr", "Cr", "Cr", "Cr", "Cr", "Cr", "Cr", "Cr", "Cr", "Cr", "Cr", "Cr", "Cr", "Cr", "Cr", "Cr", "Cr", "Cr", "Cr", "Cr", "Cr", "Cr", "Cr", "Cr", "Cr", "Cr", "Cr", "Cr", "Cr", "Cr", "Cr", "Cr", "Cr", "Cr", "Cr", "Cr", "Cr", "Cr", "Cr"], "positions_angstrom": [[-15.499, 1.789, 5.5], [-12.399, 1.789, 5.5], [-13.949, -0.895, 5.5], [-9.299, 1.789, 5.5], [-10.849, -0.895, 5.5], [-6.2, 1.789, 5.5], [-7.75, -0.895, 5.5], [-3.1, 1.789, 5.5], [-4.65, 4.474, 5.5], [-0.0, 1.789, 5.5], [-1.55, 4.474, 5.5], [-13.949, 0.894, 5.5], [-10.849, 0.894, 5.5], [-12.399, -1.79, 5.5], [-7.749, 0.894, 5.5], [-9.299, 3.579, 5.5], [-4.65, 0.894, 5.5], [-6.199, 3.579, 5.5], [-1.55, 0.894, 5.5], [-3.1, 3.579, 5.5], [-15.498, -1.79, 5.5], [0.0, 3.579, 5.5], [-15.498, -0.0, 7.157], [-12.399, -0.0, 7.157], [-13.949, 2.684, 7.157], [-9.299, -0.0, 7.157], [-10.849, 2.684, 7.157], [-6.199, -0.0, 7.157], [-7.749, 2.684, 7.157], [-3.1, -0.0, 7.157], [-4.65, 2.684, 7.157], [-0.0, 5.368, 7.157], [-1.55, 2.684, 7.157], [-15.498, 1.79, 8.788], [-12.399, 1.79, 8.788], [-13.949, -0.895, 8.788], [-9.299, 1.79, 8.788], [-10.849, -0.895, 8.788], [-6.199, 1.79, 8.788], [-7.749, -0.895, 8.788], [-3.1, 1.79, 8.788], [-4.65, 4.474, 8.788], [-0.0, 1.79, 8.788], [-1.55, 4.474, 8.788], [-13.949, 0.895, 8.788], [-10.849, 0.895, 8.788], [-12.399, -1.79, 8.788], [-7.749, 0.895, 8.788], [-9.299, 3.579, 8.788], [-4.65, 0.895, 8.788], [-6.199, 3.579, 8.788], [-1.55, 0.895, 8.788], [-3.1, 3.579, 8.788], [-15.498, -1.79, 8.788], [0.0, 3.579, 8.788], [-15.499, 0.001, 10.457], [-12.396, -0.005, 10.456], [-13.946, 2.679, 10.456], [-9.3, 0.008, 10.455], [-10.848, 2.686, 10.457], [-6.196, 0.002, 10.457], [-7.75, 2.693, 10.456], [-3.098, -0.001, 10.464], [-4.646, 2.683, 10.46], [-0.001, 0.004, 10.46], [-1.549, 2.689, 10.464], [-15.5, 1.791, 12.146], [-12.397, 1.765, 12.146], [-13.948, -0.915, 12.134], [-9.308, 1.809, 12.126], [-10.84, -0.884, 12.158], [-6.208, 1.791, 12.143], [-7.747, -0.878, 12.132], [-3.092, 1.787, 12.162], [-4.65, 4.457, 12.152], [0.004, 1.799, 12.134], [-1.554, 4.488, 12.159], [-13.952, 0.88, 12.131], [-10.858, 0.889, 12.157], [-12.389, -1.807, 12.126], [-7.75, 0.916, 12.135], [-9.301, 3.607, 12.147], [-4.651, 0.887, 12.135], [-6.198, 3.578, 12.146], [-1.556, 0.901, 12.162], [-3.096, 3.568, 12.162], [-15.488, -1.79, 12.142], [-17.047, 0.913, 12.15], [-15.505, 0.004, 13.736], [-12.447, -0.081, 13.746], [-13.905, 2.638, 13.715], [-9.253, 0.085, 13.747], [-10.846, 2.687, 13.713], [-6.189, -0.005, 13.734], [-7.791, 2.731, 13.719], [-3.149, -0.023, 13.75], [-4.662, 2.622, 13.742], [0.013, 5.43, 13.737], [-1.494, 2.713, 13.75], [-2.124, 5.422, 16.039], [0.151, 7.239, 15.996], [-4.692, 8.972, 16.042], [-9.735, 4.764, 16.055], [-7.184, 6.838, 15.966], [-12.149, 3.092, 16.016], [-14.497, 6.521, 15.969], [-2.496, 7.96, 16.04], [0.076, 4.426, 16.036], [-4.772, 6.157, 15.996], [-9.517, 7.605, 16.016], [-7.173, 4.192, 15.967], [-11.904, 5.944, 16.05], [-14.493, 3.867, 15.966], [-3.572, 7.062, 17.88], [-1.107, 8.958, 17.902], [-5.992, 5.174, 17.885], [-10.795, 6.722, 17.889], [-8.35, 3.229, 17.881], [-13.268, 4.806, 17.898], [-15.703, 2.855, 17.891], [-1.045, 6.328, 17.881], [-15.676, 5.533, 17.885], [-3.508, 4.433, 17.902], [-8.394, 5.903, 17.902], [-5.963, 7.851, 17.89], [-10.874, 3.978, 17.886], [-13.316, 7.472, 17.878], [-2.311, 5.352, 19.787], [0.125, 7.269, 19.787], [-4.746, 8.803, 19.787], [-9.617, 4.968, 19.787], [-7.182, 6.886, 19.787], [-12.053, 3.051, 19.787], [-14.488, 6.502, 19.787], [-2.311, 8.036, 19.787], [0.125, 4.585, 19.787], [-4.746, 6.119, 19.787], [-9.617, 7.653, 19.787], [-7.182, 4.201, 19.787], [-12.053, 5.735, 19.787], [-14.488, 3.818, 19.787], [-3.528, 7.077, 21.87], [-1.093, 8.995, 21.87], [-5.964, 5.16, 21.87], [-10.835, 6.694, 21.87], [-8.4, 3.242, 21.87], [-13.27, 4.776, 21.87], [-15.706, 2.859, 21.87], [-1.093, 6.31, 21.87], [-15.706, 5.543, 21.87], [-3.528, 4.393, 21.87], [-8.399, 5.927, 21.87], [-5.964, 7.844, 21.87], [-10.835, 4.01, 21.87], [-13.27, 7.461, 21.87]]}, "structure_relaxed_by_DFT": {"cell_angstrom": [[-0.0, 5.369, 0.0], [-17.048, -2.684, 0.0], [0.0, 0.0, 27.37]], "elements": ["B", "B", "B", "B", "B", "B", "B", "B", "B", "B", "B", "B", "B", "B", "B", "B", "B", "B", "B", "B", "B", "B", "Nb", "Nb", "Nb", "Nb", "Nb", "Nb", "Nb", "Nb", "Nb", "Nb", "Nb", "B", "B", "B", "B", "B", "B", "B", "B", "B", "B", "B", "B", "B", "B", "B", "B", "B", "B", "B", "B", "B", "B", "Nb", "Nb", "Nb", "Nb", "Nb", "Nb", "Nb", "Nb", "Nb", "Nb", "Nb", "B", "B", "B", "B", "B", "B", "B", "B", "B", "B", "B", "B", "B", "B", "B", "B", "B", "B", "B", "B", "B", "B", "Nb", "Nb", "Nb", "Nb", "Nb", "Nb", "Nb", "Nb", "Nb", "Nb", "Nb", "Cr", "Cr", "Cr", "Cr", "Cr", "Cr", "Cr", "Cr", "Cr", "Cr", "Cr", "Cr", "Cr", "Cr", "Cr", "Cr", "Cr", "Cr", "Cr", "Cr", "Cr", "Cr", "Cr", "Cr", "Cr", "Cr", "Cr", "Cr", "Cr", "Cr", "Cr", "Cr", "Cr", "Cr", "Cr", "Cr", "Cr", "Cr", "Cr", "Cr", "Cr", "Cr", "Cr", "Cr", "Cr", "Cr", "Cr", "Cr", "Cr", "Cr", "Cr", "Cr", "Cr", "Cr", "Cr", "Cr"], "positions_angstrom": [[-15.499, 1.789, 5.5], [-12.399, 1.789, 5.5], [-13.949, -0.895, 5.5], [-9.299, 1.789, 5.5], [-10.849, -0.895, 5.5], [-6.2, 1.789, 5.5], [-7.75, -0.895, 5.5], [-3.1, 1.789, 5.5], [-4.65, 4.474, 5.5], [-0.0, 1.789, 5.5], [-1.55, 4.474, 5.5], [-13.949, 0.894, 5.5], [-10.849, 0.894, 5.5], [-12.399, -1.79, 5.5], [-7.749, 0.894, 5.5], [-9.299, 3.579, 5.5], [-4.65, 0.894, 5.5], [-6.199, 3.579, 5.5], [-1.55, 0.894, 5.5], [-3.1, 3.579, 5.5], [-15.498, -1.79, 5.5], [0.0, 3.579, 5.5], [-15.498, -0.0, 7.157], [-12.399, -0.0, 7.157], [-13.949, 2.684, 7.157], [-9.299, -0.0, 7.157], [-10.849, 2.684, 7.157], [-6.199, -0.0, 7.157], [-7.749, 2.684, 7.157], [-3.1, -0.0, 7.157], [-4.65, 2.684, 7.157], [0.0, 5.368, 7.157], [-1.55, 2.684, 7.157], [-15.498, 1.79, 8.788], [-12.399, 1.79, 8.788], [-13.949, -0.895, 8.788], [-9.299, 1.79, 8.788], [-10.849, -0.895, 8.788], [-6.199, 1.79, 8.788], [-7.749, -0.895, 8.788], [-3.1, 1.79, 8.788], [-4.65, 4.474, 8.788], [0.0, 1.79, 8.788], [-1.55, 4.474, 8.788], [-13.949, 0.895, 8.788], [-10.849, 0.895, 8.788], [-12.399, -1.79, 8.788], [-7.749, 0.895, 8.788], [-9.299, 3.579, 8.788], [-4.65, 0.895, 8.788], [-6.199, 3.579, 8.788], [-1.55, 0.895, 8.788], [-3.1, 3.579, 8.788], [-15.498, -1.79, 8.788], [0.0, 3.579, 8.788], [-15.499, 0.001, 10.44], [-12.398, -0.006, 10.437], [-13.946, 2.681, 10.434], [-9.3, 0.005, 10.438], [-10.849, 2.684, 10.435], [-6.199, -0.001, 10.44], [-7.752, 2.688, 10.435], [-3.101, -0.001, 10.438], [-4.649, 2.682, 10.438], [-0.0, 0.003, 10.437], [-1.549, 2.686, 10.438], [-15.498, 1.791, 12.116], [-12.398, 1.771, 12.116], [-13.951, -0.908, 12.116], [-9.306, 1.801, 12.102], [-10.845, -0.889, 12.136], [-6.208, 1.789, 12.118], [-7.748, -0.885, 12.108], [-3.094, 1.788, 12.131], [-4.651, 4.46, 12.117], [0.003, 1.797, 12.103], [-1.554, 4.485, 12.121], [-13.952, 0.884, 12.106], [-10.855, 0.888, 12.135], [-12.393, -1.803, 12.101], [-7.747, 0.908, 12.117], [-9.3, 3.597, 12.117], [-4.652, 0.888, 12.104], [-6.201, 3.578, 12.117], [-1.555, 0.9, 12.13], [-3.096, 3.571, 12.123], [-15.49, -1.789, 12.117], [-17.047, 0.909, 12.115], [-15.51, 0.007, 13.684], [-12.457, -0.07, 13.706], [-13.917, 2.649, 13.668], [-9.248, 0.071, 13.71], [-10.848, 2.683, 13.66], [-6.186, -0.009, 13.684], [-7.783, 2.718, 13.67], [-3.156, -0.018, 13.684], [-4.658, 2.632, 13.684], [0.006, 5.42, 13.681], [-1.49, 2.711, 13.685], [-2.197, 5.353, 16.101], [0.091, 7.195, 16.05], [-4.754, 8.956, 16.105], [-9.684, 4.808, 16.14], [-7.164, 6.843, 16.04], [-12.085, 3.14, 16.067], [-14.441, 6.524, 16.034], [-2.425, 8.01, 16.101], [0.141, 4.433, 16.096], [-4.712, 6.192, 16.052], [-9.58, 7.566, 16.066], [-7.214, 4.184, 16.035], [-11.96, 5.894, 16.132], [-14.501, 3.869, 16.041], [-3.531, 7.087, 18.157], [-1.089, 8.968, 18.154], [-5.964, 5.181, 18.154], [-10.82, 6.701, 18.166], [-8.391, 3.21, 18.155], [-13.272, 4.802, 18.145], [-15.698, 2.844, 18.138], [-1.084, 6.295, 18.155], [-15.699, 5.523, 18.153], [-3.524, 4.415, 18.156], [-8.389, 5.901, 18.146], [-5.965, 7.858, 18.139], [-10.842, 4.001, 18.165], [-13.27, 7.491, 18.152], [-2.307, 5.351, 20.218], [0.128, 7.268, 20.218], [-4.742, 8.802, 20.218], [-9.614, 4.967, 20.218], [-7.178, 6.885, 20.218], [-12.049, 3.05, 20.218], [-14.484, 6.501, 20.218], [-2.307, 8.035, 20.218], [0.128, 4.584, 20.218], [-4.742, 6.118, 20.218], [-9.614, 7.652, 20.218], [-7.178, 4.2, 20.218], [-12.049, 5.734, 20.218], [-14.484, 3.817, 20.218], [-3.525, 7.077, 22.3], [-1.089, 8.994, 22.3], [-5.96, 5.159, 22.3], [-10.831, 6.693, 22.3], [-8.396, 3.242, 22.3], [-13.267, 4.776, 22.3], [-15.702, 2.858, 22.3], [-1.089, 6.31, 22.3], [-15.702, 5.543, 22.3], [-3.525, 4.392, 22.3], [-8.396, 5.926, 22.3], [-5.96, 7.844, 22.3], [-10.831, 4.009, 22.3], [-13.267, 7.46, 22.3]]}, "notes_on_the_results": {"warnings": ["To fit the cell, the film's area is enlarged by over 5%. The metal's surface energy is that strained film's. The comparison with measurements used unstrained ones, so it doesn't test this one.", "The work to part, the contact angle and any cap on the work of adhesion are the strained film's too. A thick film or a drop would shed the strain, and its values would need a less strained cell.", "By PET-MAD's energies of known phases, these two would react, by 0.14 eV an atom. This is their contact before any new phase has grown."]}, "run_times": ["search of a film's placings with PET-MAD (155 atoms): 73 s on 16 vCPUs (Intel Xeon).", "r²SCAN+rVV10 relaxation of a slab in our DFT code, 2 runs (155 atoms): 266 to 532 s each on 60 vCPUs (AMD EPYC).", "r²SCAN+rVV10 relaxation of a slab in our DFT code, 5 runs (56 to 99 atoms): 44 to 325 s each on 16 vCPUs (AMD EPYC, Intel Xeon).", "r²SCAN+rVV10 relaxation of a metal's crystal and slab in our DFT code, 2 runs (16 atoms): 45 to 75 s each on 16 vCPUs (AMD EPYC)."]}